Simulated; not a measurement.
{"formula": "LaY2In3Te6", "space_group": "C2/m", "property": "lattice thermal conductivity", "of": {"temperature_K": 300}, "method": {"name": "the phonons' Boltzmann equation with three-phonon, four-phonon and isotope scattering, and wave-like tunnelling between branches, on forces from r²SCAN+rVV10", "program": "The DFT code, phono3py 4.13 and FourPhonon 1.3, with our own scripts for the force constants", "known_error": "In our test of r²SCAN near 300 K on 44 crystals that are bonded in three dimensions, it lay typically 13% above single crystals' measured values and 50% above polycrystals', and one in ten was off by a factor of 2."}, "notes": ["La and Y are ordered here on sites with like surroundings, over which a real sample may mix them at random. The conductivity is the ordered model's. Scattering by disorder is left out, so the disordered alloy's may be several times lower, above all where it mixes unlike masses.", "The conductivity is a mean over directions, for the perfect lattice as it is at 0 K, whether or not that survives to this temperature.", "The force constants were fitted to the forces in 118 randomly displaced supercells, without the long-range forces of Born charges, for which the crystal's gap in r²SCAN+rVV10 is too narrow.", "The strongest bonds set the cubic forces' share, which says little of a loosely held atom.", "The carriers' medians are weighted by the heat that each mode carries, and that of the free path needn't be the product of the other two. These medians follow whichever modes still carry the heat, so more scattering can raise them.", "Branches are counted from the lowest at each wavevector.", "The phonons' mesh has 810 wavevectors, and a listed mode's share of the heat is that of all its equivalent wavevectors together. The modes nearest Γ also stand for the longer waves that the mesh misses, so their shares, and those of the lowest frequencies, depend on the mesh.", "Tunnelling between branches is in the conductivity, and is left out of the shares of the heat and of the medians.", "An element's sites are numbered in the order in which the structure lists them.", "Wavevectors q are in the reciprocal axes of the conventional cell. After ≡ comes the shortest equivalent one.", "The values leave out spin–orbit coupling."], "caution": "The crystal's structure or ground state is in some doubt; see the notes after the results.", "structure": {"cell": {"a": 7.71, "b": 13.337, "c": 8.412, "beta": 107.75}, "sites": [["La", "2a", 0, 0, 0], ["Y", "4g", 0, 0.333, 0], ["In", "2d", 0, 0.5, 0.5], ["In", "4h", 0, 0.1638, 0.5], ["Te", "4i", 0.2712, 0, 0.7781], ["Te", "8j", 0.2479, 0.1725, 0.226]], "relaxed_in": "r²SCAN+rVV10", "starting_structure": "a calculated one from the Alexandria database"}, "values": {"conductivity_W_per_m_K": 1.0, "conductivity_by_axis_W_per_m_K": {"a": 1.1, "b": 1.1, "c": 0.85}, "principal_conductivities_W_per_m_K": [0.78, 1.1, 1.1], "isotopically_pure_conductivity_W_per_m_K": 1.0, "conductivity_in_100_nm_grains_W_per_m_K": 0.81, "conductivity_by_axis_within_one_100_nm_grain_W_per_m_K": {"a": 0.92, "b": 0.85, "c": 0.7}, "frequency_below_which_heat_is_carried_in_100_nm_grains_cm-1": {"50%": 32, "90%": 78}, "percent_of_heat_by_the_lowest_three_branches_in_100_nm_grains": 69, "lattice_thermal_diffusivity_mm2_per_s": 0.84, "isochoric_heat_capacity_MJ_per_m3_K": 1.19, "heat_carriers": {"median_free_path_nm": 15, "median_speed_km_per_s": 1.5, "median_lifetime_ps": 7.9, "percent_of_heat_capacity_that_carries_half_the_heat": 1.4}, "frequency_below_which_heat_is_carried_cm-1": {"50%": 29, "90%": 73}, "percent_of_heat_by_frequency_cm-1": {"0 to 20": 30, "20 to 40": 43, "40 to 60": 11, "60 to 80": 8, "80 to 100": 2, "100 to 120": 0, "120 to 140": 2, "over 140": 4}, "percent_of_heat_by_branch": {"1": 34, "2": 26, "3": 16, "4": 1, "5": 1, "6": 1, "7 to 36": 21}, "modes_that_carry_the_most_heat": [{"branch": 1, "at": "q = (0, 1/5, 1/9)", "equivalent_wavevectors": 4, "frequency_cm-1": 10, "speed_km_per_s": 1.8, "lifetime_ps": 85, "percent_of_heat": 2.4}, {"branch": 3, "at": "q = (1/9, 0, 0)", "equivalent_wavevectors": 2, "frequency_cm-1": 15, "speed_km_per_s": 2.9, "lifetime_ps": 47, "percent_of_heat": 2.1}, {"branch": 1, "at": "q = (0, 1/5, 0)", "equivalent_wavevectors": 2, "frequency_cm-1": 7, "speed_km_per_s": 1.4, "lifetime_ps": 200, "percent_of_heat": 2.1}, {"branch": 1, "at": "q = (1/9, 0, −1/9)", "equivalent_wavevectors": 2, "frequency_cm-1": 8, "speed_km_per_s": 1.4, "lifetime_ps": 190, "percent_of_heat": 2.0}, {"branch": 1, "at": "q = (1/9, 1/5, 0)", "equivalent_wavevectors": 4, "frequency_cm-1": 10, "speed_km_per_s": 1.6, "lifetime_ps": 88, "percent_of_heat": 2.0}, {"branch": 3, "at": "q = (0, 1/5, 0)", "equivalent_wavevectors": 2, "frequency_cm-1": 16, "speed_km_per_s": 3.1, "lifetime_ps": 25, "percent_of_heat": 1.4}, {"branch": 2, "at": "q = (0, 1/5, 1/9)", "equivalent_wavevectors": 4, "frequency_cm-1": 13, "speed_km_per_s": 2.8, "lifetime_ps": 19, "percent_of_heat": 1.3}, {"branch": 2, "at": "q = (1/9, 0, −1/9)", "equivalent_wavevectors": 2, "frequency_cm-1": 9, "speed_km_per_s": 1.4, "lifetime_ps": 110, "percent_of_heat": 1.2}], "heat_capacity_weighted_anharmonic_linewidth_percent_of_frequency": 3.6, "cubic_forces_at_classical_thermal_displacements_percent_of_harmonic": 23, "four_phonon_percent_of_heat_carrying_phonons_scattering": 15, "tunnelling_percent_of_conductivity": 15}, "ground_state": {"method": "r²SCAN+rVV10", "program": "dft", "energy_above_hull_meV_per_atom": 53, "magnetic_order": "none"}, "notes_on_the_results": {"notes": ["The direction of the lowest principal value lies 7° from the normal to a and b.", "The conductivity would be 19% higher without four-phonon scattering, and unchanged in the relaxation-time approximation.", "Our own correction for the longest sound waves, which phono3py's mesh samples poorly, gives 9% of the conductivity.", "The grains' walls are taken to scatter every phonon. The conductivity in grains includes 0.15 W/(m K) of tunnelling, which was calculated again with the walls' scattering added to the modes' widths. The values by axis within one grain include tunnelling.", "Tunnelling isn't calculated again for the mean values without four-phonon scattering and with one isotope of each element, but is held at 0.15 W/(m K).", "By the fitted force constants, the lowest optical mode at Γ is 44 cm⁻¹, with 98% of its kinetic energy on In (66% on In1 and 32% on In2); and the lowest mode of the waves that double the cell, at the zone-boundary point q = (1, 0, 0) ≡ (0, 1, 0), is 31 cm⁻¹, with 44% of its kinetic energy on Te (30% on Te1 and 14% on Te2), 32% on In (20% on In1 and 12% on In2) and 19% on La. Under 40 cm⁻¹ the fit can be off by tens of cm⁻¹, and can hide a weak instability. A mode can be low because its atoms are heavy, so these shares needn't show which atom is held most loosely.", "A separate calculation of its harmonic spectrum, by frozen waves, found no imaginary mode at its own wavevectors.", "The remaining notes are on the crystal's structure and ground state.", "In r²SCAN+rVV10, a gap as narrow as this crystal's is often half the real one, or less."]}, "run_times": {"this_property": ["Drawing of randomly displaced supercells: 1 s on 4 vCPUs (AMD EPYC).", "r²SCAN+rVV10 single point, 122 runs: from 10 s (36 atoms, 12 k-points) to 5.9 min (60 atoms, 40 k-points) on 16 vCPUs, summing to 2.0 h.", "phono3py and FourPhonon, phonon Boltzmann transport with three-phonon scattering and randomly sampled four-phonon processes, after a fit of force constants to given forces (12 atoms, 810 three-phonon q-points): 7.5 min on 16 vCPUs (AMD EPYC).", "Together these used 35 vCPU-hours."]}}